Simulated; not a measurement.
{"formula": "WB4", "space_group": "P6_3/mmc", "property": "relaxed structure and ground state", "method": {"name": "LDA", "program": "dft", "in_general": "The crystal is relaxed with density functional theory in a plane-wave PAW code, using LDA, the local density approximation, with spin. DFT starts from a learned potential's guess (PET-MAD or PET-OMat) where that lies near the starting structure, and from the starting structure too where the guess goes far. A few collinear magnetic orders are tried wherever a moment survives, and the relaxation keeps the starting symmetry unless such an order lowers it. All this is at 0 K, for perfectly ordered crystals, without zero-point energy, spin–orbit coupling, a Hubbard U or long-range dispersion forces.", "caveats": ["Its PAW files were made for PBE, and in tests two programs' LDA formation energies typically differed by 0.01 eV per atom, and by 0.02 in oxides.", "Two compounds called WB₄ have this group. This is the stoichiometric one, made under high pressure, and a model of the usual one, which is about WB₄.₂, is calculated apart."]}, "structure": {"cell": {"a": 2.916, "c": 10.885}, "sites": [["W", "2c", "1/3", "2/3", 0.25], ["B", "4f", "1/3", "2/3", 0.0455], ["B", "4f", "1/3", "2/3", 0.6112]], "relaxed_in": "LDA", "starting_structure": "a calculated one from the Open Quantum Materials Database", "before_relaxation": {"space_group": "P6_3/mmc", "cell": {"a": 2.951, "c": 10.999}, "sites": [["W", "2c", "1/3", "2/3", 0.25], ["B", "4f", "1/3", "2/3", 0.0454], ["B", "4f", "1/3", "2/3", 0.6109]]}}, "values": {"volume_Å3_per_atom": 8.02, "density_g_per_cm3": 9.41, "formation_energy_eV_per_atom": -0.272, "band_gap_eV": 0.0, "magnetic_order": "none"}, "notes_on_the_results": {"notes": ["Relaxed WB₄: space group P6_3/mmc, 10 atoms in the primitive cell, 8.02 Å³ per atom, 9.41 g/cm³", "Neighbours: W has 8 B (2 at 2.23 and 6 at 2.26 Å) and 6 W at 2.92 Å. B1 has 7 B (1 at 1.71, 3 at 1.83 and 3 at 1.95 Å) and 1 W at 2.23 Å. B2 has 4 B (1 at 1.71 and 3 at 1.83 Å) and 3 W at 2.26 Å.", "Formation energy: −0.272 eV per atom, from bcc W (space group Im-3m) and α-rhombohedral B (space group R-3m).", "Magnetism: no moments survive from a start with parallel spins.", "Band gap (LDA): none, so it is a metal. Its electrons could fill whole bands, but these overlap the next by at least 0.90 eV. The density of states at the Fermi level, averaged over about 0.1 eV, is 0.10 per eV per atom."]}, "run_times": {"this_calculation": ["The learned potential PET-MAD, first guess at the structure, which DFT may not use (10 atoms): 15 s on 4 vCPUs (AMD EPYC).", "LDA single point, 4 runs (10 atoms): from 4 s (192 k-points, spin-polarised) to 6 s (576 k-points, spin-polarised, light settings) on 4 vCPUs (AMD EPYC), summing to 21 s.", "LDA relaxation (10 atoms, 676 k-points, 7 steps): 7 s on 4 vCPUs (AMD EPYC).", "LDA relaxation (10 atoms, 1,445 k-points, 5 steps): 7 s on 16 vCPUs (AMD EPYC).", "LDA single point with band energies (10 atoms, 784 k-points, bands at 216 k-points): 9 s on 4 vCPUs (AMD EPYC).", "Together these used 5.3 vCPU-minutes."]}}